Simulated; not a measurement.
{"formula": "Cu2HfTe2Se", "space_group": "C2/m", "property": "refractive index and optical absorption", "method": {"name": "r²SCAN by independent particles, moved to HSE06's gap, without excitons, local fields, phonons or spin–orbit coupling", "program": "dft", "known_error": "In our tests on 54 crystals with direct gaps over 1.2 eV, it missed the refractive index measured below the gap by 3% on average, while Abbe numbers were about a quarter too high, and absorption near the edge was often only half the measured."}, "notes": ["The onsets share the error of HSE06's gap. In our tests on nine compounds of Cu with an early transition metal, HSE06 was usually too wide, by 0.3 eV on average, and in two such oxides of Ag it was within 0.25.", "Coordinates of k are in the reciprocal axes of the conventional cell.", "The remaining notes are on the crystal's structure and ground state.", "The ground state's two gaps alone don't show whether spin–orbit coupling has inverted the bands.", "r²SCAN puts Cu's and Ag's filled d levels too high, so such a compound's gap is typically 0.6 to 1.1 eV too narrow, and can close."], "caution": "Some of these results are doubtful; see the notes after them.", "values": {"refractive_index_at_long_wavelengths": 3.5, "electronic_permittivity": 12.3, "refractive_index_at_589_nm": 3.94, "refractive_index_at_589_nm_by_polarisation": {"along b": 3.66, "perpendicular to the ab plane": 3.98, "along a": 4.16}, "birefringence_at_long_wavelengths": 0.12, "birefringence_at_589_nm": 0.502, "abbe_number": null, "onset_of_direct_absorption_at_1_per_μm_eV": 0.89, "onset_above_band_gap_eV": 0.34, "onset_of_direct_absorption_at_10_per_μm_eV": 1.69, "direct_absorption_at_589_nm_per_μm": 22, "efficiency_of_an_ideal_solar_cell_0.5_μm_thick_by_direct_absorption_percent": 13.6}, "structure": {"cell": {"a": 19.804, "b": 3.991, "c": 7.117, "beta": 97.13}, "sites": [["Cu", "4i", 0.0476, 0, 0.1499], ["Cu", "4i", 0.2877, 0, 0.5531], ["Hf", "4i", 0.3452, 0, 0.941], ["Te", "4i", 0.086, 0, 0.8214], ["Te", "4i", 0.4169, 0, 0.6324], ["Se", "4i", 0.2466, 0, 0.2162]], "relaxed_in": "r²SCAN", "starting_structure": "a calculated one from the Open Quantum Materials Database"}, "ground_state": {"method": "r²SCAN", "program": "dft", "energy_above_hull_meV_per_atom": 66, "magnetic_order": "none"}, "notes_on_the_results": {"notes": ["Every transition is moved up by 0.39 eV, which makes the least direct gap 0.74 eV, as in HSE06. The band gap in HSE06 is 0.55 eV, and without phonons nothing is absorbed between the two.", "The transition across r²SCAN's least direct gap, at a point near k = (0.11, 0, 0.27), is weak: its Kane energy 2|p|²/m is 0.01 eV, as a mean over polarisations. The first transition at that point whose mean Kane energy is 1 eV or more lies 1.10 eV higher.", "Some polarisation reaches 1 per μm at 0.79 eV, and at 1.07 eV all of them do, a spread of 0.28 eV. The first polarisation lies along b and the last at 35° from c, 90° apart.", "Up to 8 eV, the mean ε₂, smoothed by 0.1 eV, has peaks of 12 at 2.9 eV and 9.5 at 5.4 eV.", "Light of 589 nm lies above the direct gap, so the index there is the real part of a complex one, which we haven't tested and which can change fast with the wavelength. The mean index doesn't rise from 656 nm to 486, where it is 4.02 and 3.69, so it has no Abbe number.", "Sunlight (AM1.5G) offers 64.7 mA/cm² above the band gap of 0.55 eV, of which a film 500 nm thick on a mirror, with no reflection at its front, absorbs 51.9 by direct transitions. With only the radiative loss of a perfect absorber with that gap, a film's efficiency would be 13.6%. That is as uncertain as the absorption near the edge.", "The shift exceeds the gap that it corrects, so the strength of the absorption near the edge is uncertain. If p, d or f levels of Te form a band edge, spin–orbit coupling mixes them, which can brighten a weak or forbidden transition, though not one that parity forbids, and can shrink the spread between polarisations.", "Spin–orbit coupling, which is left out, narrows the least direct gap by 0.08 eV, and may move the onsets by as much."]}, "run_times": {"this_property": ["HSE06 single point with band energies, 2 runs (12 atoms, 64 k-points): 69 s (bands at 10 k-points) and 88 s (bands at 4 k-points) on 16 vCPUs (Intel Xeon).", "HSE06 single point (12 atoms, 64 k-points): 59 s on 16 vCPUs (Intel Xeon).", "r²SCAN single point with independent-particle optics (12 atoms, 135 k-points, 174 bands, k·p interpolation between the k-points): 3.0 min on 4 vCPUs (Intel Xeon).", "r²SCAN single point with independent-particle optics (12 atoms, 135 k-points, 1 k-point for the optics, 26 empty bands): 89 s on 4 vCPUs (Intel Xeon).", "Together these used 75 vCPU-minutes."]}}